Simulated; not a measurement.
{"formula": "BaSrInSbO6", "space_group": "F-43m", "property": "electronic permittivity and Born charges", "method": {"name": "HSE06 perturbation theory, with the ions held, on the structure from r²SCAN", "program": "dft", "known_error": "In our tests of HSE06 on 19 crystals without moments, the electronic permittivity was typically 2% from the measured one, and at worst 35% too low."}, "notes": ["The indices and the reflectance, at normal incidence, hold well below the gap and above the vibrations, and the polarisability is by Clausius and Mossotti's relation.", "Tensors have x along a and y in the plane of a and b, and a Born tensor is that of the atom at its site's listed position, with a row for each direction of the field.", "The values leave out spin–orbit coupling.", "The remaining notes are on the crystal's structure and ground state.", "The gap of an oxide of Zn, Cd, In or tetravalent Sn in r²SCAN is often half the real one."], "caution": "Some of these results are doubtful; see the notes after them.", "values": {"electronic_permittivity": 3.85, "refractive_index": 1.96, "principal_refractive_indices": [1.963, 1.963, 1.963], "birefringence": 0.0, "reflectance_below_the_gap": 0.106, "electronic_polarisability_Å3_per_formula_unit": 16.2, "electronic_permittivity_tensor": [[3.85, 0, 0], [0, 3.85, 0], [0, 0, 3.85]], "born_charges_e": [{"site": "Ba", "mean": 2.73}, {"site": "Sr", "mean": 2.58}, {"site": "In", "mean": 3.71}, {"site": "Sb", "mean": 4.81}, {"site": "O", "mean": -2.3, "tensor": [[-3.23, 0, 0], [0, -1.84, 0.11], [0, 0.11, -1.84]]}]}, "structure": {"cell": {"a": 8.221}, "sites": [["Ba", "4a", 0, 0, 0], ["Sr", "4b", 0.5, 0.5, 0.5], ["In", "4c", 0.25, 0.25, 0.25], ["Sb", "4d", 0.75, 0.75, 0.75], ["O", "24g", 0.5095, 0.25, 0.25]], "relaxed_in": "r²SCAN", "starting_structure": "a calculated one from the Materials Project"}, "ground_state": {"method": "r²SCAN", "program": "dft", "energy_above_hull_meV_per_atom": 24, "magnetic_order": "none"}, "notes_on_the_results": {"notes": ["The structure's stability wasn't tested in HSE06. In r²SCAN a vibration at Γ is imaginary, at 126i cm⁻¹."]}, "run_times": {"this_property": ["HSE06 single point (10 atoms, 3×3×3 k-mesh): 15 s on 16 vCPUs (Intel Xeon).", "HSE06 DFPT permittivity and Born charges with their ground state (10 atoms, 3×3×3 k-mesh, 4×4×4 k-mesh for the field's response in a reduced basis, 8×8×8 k-mesh for the sum of the electric susceptibility, 2×2×2 k-mesh for the exact exchange in that response): 2.3 min on 16 vCPUs (AMD EPYC).", "Together these used 41 vCPU-minutes."]}}